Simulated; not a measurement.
{"formula": "Rb3TlS3", "space_group": "C2/m", "property": "band gap", "method": {"name": "HSE06, without phonons or spin–orbit coupling, but for the values that name the coupling", "program": "dft", "known_error": "In our tests on 150 semiconductors to which it gave 1 to 4 eV, HSE06 missed the measured gap by 0.3 eV on average, and was up to about 1 eV too narrow in ionic ones."}, "notes": ["The change that spin–orbit coupling makes to the gap is from HSE06 made self-consistent with it."], "values": {"band_gap_eV": 2.86, "gap_type": "direct", "valence_top_at": "Γ", "conduction_bottom_at": "Γ", "least_direct_gap_eV": 2.86, "band_gap_with_spin_orbit_eV": 2.85, "least_direct_gap_with_spin_orbit_eV": 2.85}, "structure": {"cell": {"a": 9.038, "b": 13.57, "c": 7.864, "beta": 100.51}, "sites": [["Rb", "4g", 0, 0.1748, 0], ["Rb", "4h", 0, 0.2387, 0.5], ["Rb", "4i", 0.3894, 0, 0.147], ["Tl", "4i", 0.1849, 0, 0.6484], ["S", "4i", 0.0994, 0, 0.3145], ["S", "8j", 0.1942, 0.3474, 0.2201]], "relaxed_in": "r²SCAN+rVV10", "starting_structure": "a calculated one from the Open Quantum Materials Database"}, "ground_state": {"method": "r²SCAN+rVV10", "program": "dft", "energy_above_hull_meV_per_atom": 0, "band_gap_eV": 2.21, "band_gap_with_spin_orbit_eV": 2.21, "magnetic_order": "none"}, "run_times": {"this_property": ["HSE06 single point with band energies, 2 runs (14 atoms): 11 s (8 k-points, bands at 1 k-point) and 35 s (3×3×3 k-mesh, bands at 8 k-points) on 16 vCPUs.", "HSE06+SOC single point with band energies (14 atoms, 8 k-points, bands at 1 k-point): 56 s on 16 vCPUs (AMD EPYC).", "Together these used 27 vCPU-minutes."]}}